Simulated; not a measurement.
{"formula": "Tb5Ru19P12", "space_group": "P-62m", "property": "relaxed structure and formation energy", "method": {"name": "r²SCAN", "program": "our DFT code", "known_error": "On compounds of trivalent lanthanides with 4f in the core in our tests, it missed measured volumes by 1.5% and five formation enthalpies by 0.1 eV per atom on average. Its competing phases and elements may have used any of our builds. Put on one zero, their energies agreed within 0.13 meV per atom in nine of ten, but about one magnetic run in fifty ended in another state."}, "notes": ["A learned potential took the relaxation's first steps, and DFT finished it. No distortion of lower symmetry was looked for, except any that an order of spins or orbitals brings, so the crystal may be unstable against one.", "The hull is built from a list of measured and predicted phases of these elements, in the same method. Most of those were relaxed by a learned potential and then loosely by DFT, which in a few left the potential's cell as it was.", "The states at the Fermi level are averaged over about 0.1 eV.", "A label such as Tb1 counts that element's sites, in the structure's order.", "Our list of phases has no other structure of this formula, so none was compared.", "Tb is calculated as trivalent, with its 4f electrons held in the core, so their moment and levels are left out. Its PAW file is pslibrary's, regenerated with an added f projector that was set by agreement with VASP.", "Holding 4f in the core leaves false steps in formation energy from one lanthanide to the next. The energy above the hull mostly cancels these steps. A frozen 4f shell overstates the lanthanides' contraction."], "values": {"formation_energy_eV_per_atom": -0.947, "energy_above_hull_meV_per_atom": 0, "band_gap_eV": 0.0, "states_at_fermi_level_per_eV_per_atom": 0.42, "unenhanced_sommerfeld_coefficient_mJ_per_K2_per_mol_of_atoms": 1.0, "density_g_per_cm3": 9.63, "volume_Å3_per_atom": 14.79, "magnetic_order_without_4f_moments": "none", "dimensions_of_bonding": 3, "is_polar": false, "nearest_neighbours_Å": {"Ru–P": 2.26, "Tb–P": 2.97, "Tb–Ru": 3.03}, "neighbours": {"Tb1": "6 P at 2.97 Å and 9 Ru at 3.12 Å [TbP₆ trigonal prism]", "Tb2": "10 Ru at 3.03 to 3.35 Å and 6 P (4 at 3.04 and 2 at 3.08 Å) [TbP₆ trigonal prism; 2 more P at 3.73 Å]", "Ru1": "3 P at 2.31 Å and 6 Tb at 3.03 Å [RuP₃ trigonal plane]", "Ru2": "5 P (1 at 2.26 and 4 at 2.79 Å) and 8 Ru (2 at 2.82, 2 at 2.83 and 4 at 2.86 Å) [1 more P at 3.24 Å]", "Ru3": "4 P (2 at 2.29 and 2 at 2.33 Å), 6 Ru (4 at 2.81 and 2 at 2.83 Å) and 2 Tb at 3.10 Å [RuP₄ tetrahedron, angles 108 to 117°]", "Ru4": "4 P (1 at 2.35, 1 at 2.37 and 2 at 2.39 Å), 5 Ru (2 at 2.80, 2 at 2.81 and 1 at 2.82 Å) and 3 Tb at 3.12 Å [RuP₄ tetrahedron, angles 104 to 117°]", "Ru5": "4 P (1 at 2.29, 1 at 2.34 and 2 at 2.50 Å), 5 Ru (1 at 2.70, 2 at 2.80 and 2 at 2.86 Å) and 3 Tb (2 at 3.12 and 1 at 3.35 Å) [RuP₄ tetrahedron, angles 105 to 113°]", "P1": "7 Ru (1 at 2.26, 2 at 2.37 and 4 at 2.50 Å) and 2 Tb at 3.08 Å", "P2": "5 Ru (1 at 2.31, 2 at 2.33 and 2 at 2.35 Å) and 4 Tb at 3.04 Å", "P3": "7 Ru (5 at 2.29 to 2.39 and 2 at 2.79 Å) and 2 Tb at 2.97 Å"}, "shortest_distances_of_other_pairs_Å": {"Tb–Tb": 3.96}, "lowest_mixture_of_other_formulas": [{"formula": "Tb2Ru12P7", "space_group": "P-6", "share_of_atoms": 0.817, "formation_energy_eV_per_atom": -0.834, "structure_is_by_analogy": true}, {"formula": "TbP", "space_group": "Fm-3m", "share_of_atoms": 0.122, "formation_energy_eV_per_atom": -1.874, "structure_is_from": "the Materials Project"}, {"formula": "Ru", "share_of_atoms": 0.061}], "energy_above_that_mixture_meV_per_atom": -37}, "structure": {"cell": {"a": 12.452, "c": 3.966}, "sites": [["Tb", "2c", "1/3", "2/3", 0], ["Tb", "3g", 0.1838, 0, 0.5], ["Ru", "1a", 0, 0, 0], ["Ru", "3f", 0.5548, 0, 0], ["Ru", "3g", 0.7169, 0, 0.5], ["Ru", "6j", 0.185, 0.8076, 0], ["Ru", "6k", 0.1254, 0.4922, 0.5], ["P", "3f", 0.3735, 0, 0], ["P", "3f", 0.8147, 0, 0], ["P", "6k", 0.1716, 0.6946, 0.5]], "relaxed_in": "r²SCAN", "before_relaxation": {"source": "a calculated one from the Materials Project", "space_group": "P-62m", "cell": {"a": 12.557, "c": 3.982}, "sites": [["Tb", "2c", "1/3", "2/3", 0], ["Tb", "3g", 0.1846, 0, 0.5], ["Ru", "1a", 0, 0, 0], ["Ru", "3f", 0.5544, 0, 0], ["Ru", "3g", 0.717, 0, 0.5], ["Ru", "6j", 0.1844, 0.8074, 0], ["Ru", "6k", 0.126, 0.4911, 0.5], ["P", "3f", 0.3727, 0, 0], ["P", "3f", 0.8156, 0, 0], ["P", "6k", 0.1702, 0.6927, 0.5]]}}, "notes_on_the_results": {"notes": ["Through its 6 P, Tb1 shares faces with 2 Tb, edges with 12 Ru, and corners with 18 Ru. Through its 6 P, Tb2 shares faces with 2 Tb, edges with 2 Tb and 10 Ru, and corners with 4 Tb (Tb–P–Tb 135°) and 14 Ru. Through its 3 to 5 P, each Ru shares edges with 2 to 6 Tb and 0 to 10 Ru, and corners with 0 to 8 Tb and 8 to 14 Ru (Ru–P–Ru 105 to 148°).", "The formation energy is relative to hcp Tb (taken without spin, though weak 5d moments would lower that metal by about 20 meV per atom in r²SCAN with 4f frozen), hcp Ru and black P (measured enthalpies usually start from red P or else from white P, which lies higher).", "The relaxed crystal is itself among the listed phases, one from the Materials Project, and the Materials Project or the COD lists a sample in its space group.", "No lower state came from starting with parallel or opposed spins."]}, "run_times": {"relaxation_and_ground_state": ["The learned potential PET-OMat, first guess at the structure, which DFT may not use (36 atoms): 8 s on 4 vCPUs (Intel Xeon).", "Our DFT code, r²SCAN single point, 2 runs (36 atoms): 46 s (81 k-points, light settings) and 74 s (24 k-points, spin-polarised) on 4 vCPUs (AMD EPYC).", "Our DFT code, r²SCAN single point, 12 runs: from 20 s (36 atoms, 160 k-points, light settings) to 3.3 min (72 atoms, 80 k-points, spin-polarised, light settings) on 16 vCPUs (AMD EPYC), summing to 11 min.", "Our DFT code, r²SCAN relaxation (36 atoms, 90 k-points, 5 steps): 1.7 min on 16 vCPUs (Intel Xeon).", "Our DFT code, r²SCAN single point with band energies (36 atoms, 160 k-points, bands at 76 k-points): 61 s on 16 vCPUs (AMD EPYC).", "Together these used 3.8 vCPU-hours."]}}